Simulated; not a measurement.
{"formula": "HgInNpI6", "space_group": "P312", "property": "orbital make-up of the electronic states", "method": {"name": "r²SCAN+U (U = 1 eV on Np), with Löwdin's projections of the states", "program": "dft", "known_error": "We haven't tested it with a U on an f shell, and without a U another choice of orbitals often changes a share by 10 to 60% of itself, and typically moves a centre by 0.1 eV, or by 0.3 for an early metal's d and 0.7 for a metal's p."}, "notes": ["The DFT code projects the states on free atoms' orbitals, made orthogonal by Löwdin's method, and our own script averages over energy, so counts and shares are approximate.", "A shell's centre is the mean energy of the middle 80% of its filled states, over all its element's atoms, and its marks are the means around their 10% and 90% points. Its count includes its share of the bonds, so a formally empty shell has one too.", "Energies are from the valence-band top, and states are counted down to −12 eV, or −17 for Hg 5d, In 5s, In 5p, Np 6d and I 5p. A shell may have gaps between its marks, so its centre is a mean and needn't be a level. Weight in a distant band can pull a mark far out, and the centre too.", "The U lowers the filled states of the shell that it acts on and raises the empty ones, so these figures depend on its size.", "In reality the 5f states of Np are much changed by spin–orbit coupling and by correlation, which are left out, so their figures are only a rough guide.", "The shares of the highest filled and the lowest empty state are means over any states that are degenerate with them. Those within 0.3 eV can differ, since a flatter band nearby can outweigh that state.", "The rest of the states lies in shells that aren't named, such as most elements' outer s, or in no orbital, as between the atoms. Most metals' empty p shells aren't projected on, so their neighbours' counts and shares take in part of that weight.", "The d shell of Np is wide enough to take in part of the neighbours' states, so its weight in the filled states can be too high.", "These states are calculated without spin–orbit coupling, which would split Hg 5d, I 5p and In 5p.", "The remaining notes are on the crystal's structure and ground state.", "The ground state's moments on neptunium are the spins alone, without the orbital moments that spin–orbit coupling brings. The real moments on neptunium, and their order, may be quite different, or they may vanish.", "With spin–orbit coupling a gap in r²SCAN+U is usually too narrow, so it needn't be nearer the real one than the gap without.", "r²SCAN+U can choose the wrong magnetic order, or give one to a crystal that really has none."], "caution": "The crystal's structure or ground state is in some doubt; see the notes after the results.", "values": {"filled_shells": {"Hg 5d": {"electrons_per_atom": 10.0, "centre_eV": -4.17, "lower_mark_eV": -4.2, "upper_mark_eV": -4.1}, "In 5s": {"electrons_per_atom": 1.1, "centre_eV": -5.8, "lower_mark_eV": -11.3, "upper_mark_eV": -4.9}, "In 5p": {"electrons_per_atom": 1.6, "centre_eV": null, "lower_mark_eV": null, "upper_mark_eV": -2.5}, "Np 6d": {"electrons_per_atom": 1.8, "centre_eV": null, "lower_mark_eV": null, "upper_mark_eV": -1.3}, "Np 5f": {"electrons_per_atom": 4.2, "centre_eV": -0.64, "lower_mark_eV": -1.6, "upper_mark_eV": -0.2}, "I 5p": {"electrons_per_atom": 5.2, "centre_eV": -1.81, "lower_mark_eV": -3.2, "upper_mark_eV": -0.9}}, "shares_within_0.3_eV_of_the_valence_band_top_percent": {"Np 5f": 33, "I 5p": 31, "Np 6d": 1, "In 5p": 1, "the rest": 34}, "shares_within_0.3_eV_of_the_conduction_band_bottom_percent": {"In 5s": 40, "I 5p": 40, "Np 6d": 12, "Np 5f": 2, "the rest": 5}, "shares_of_the_highest_filled_state_percent": {"I 5p": 36, "Np 5f": 28, "In 5p": 1, "the rest": 35}, "shares_of_the_lowest_empty_state_percent": {"In 5s": 41, "I 5p": 36, "Np 6d": 17, "Np 5f": 1, "the rest": 5}, "other_spins_edge_below_the_valence_band_top_eV": 0.12, "other_spins_edge_above_the_conduction_band_bottom_eV": 0.07, "top_and_bottom_have_opposite_spins": false}, "structure": {"cell": {"a": 7.679, "c": 9.245}, "sites": [["Hg", "1a", 0, 0, 0], ["In", "1d", "1/3", "2/3", 0.5], ["Np", "1f", "2/3", "1/3", 0.5], ["I", "6l", 0.0191, 0.3604, 0.3112]], "relaxed_in": "r²SCAN+U (U = 1 eV on Np)", "starting_structure": "a calculated one from the Alexandria database"}, "ground_state": {"method": "r²SCAN+U", "program": "dft", "energy_above_hull_meV_per_atom": 62, "magnetic_order": "ferromagnetic", "kind_of_order_is_decided_in_this_method": false}, "notes_on_the_results": {"notes": ["Part of In 5p lies far down, among the s bands, which pull its lower mark down to −12.1 eV, and can pull its centre too, which comes out at −5.46 eV, so neither is given as a value.", "Part of Np 6d lies far down, among the s bands, which pull its lower mark down to −12.0 eV, and can pull its centre too, which comes out at −3.28 eV, so neither is given as a value.", "The remaining notes are on the crystal's structure and ground state.", "The magnetic order is undecided, since the lowest states are too close to rank with confidence. The spins lie 7.6 Å or more apart and hardly couple, so they would be paramagnetic at all but the lowest temperatures.", "The gap depends on the order: in r²SCAN+U and on the same k-points, another state, with opposed spins and no net moment, has a gap that is 0.07 eV wider.", "An order of the f orbitals strains the crystal by up to 0.9% and shifts atoms by up to 0.04 Å, which is averaged out in the structure that is given.", "The electrons with a U may settle in several states, and this is the lowest that a search found in this cell."]}, "run_times": {"this_property": ["r²SCAN+U single point with density of states (9 atoms, 48 k-points, 486-point k-mesh for the density of states, spin-polarised): 4.6 min on 16 vCPUs (Intel Xeon)."]}}